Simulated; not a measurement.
{"formula": "NaScGe2O6", "space_group": "C2/c", "property": "Seebeck coefficient against doping and temperature", "of": {"carriers": "electrons"}, "method": {"name": "Boltzmann equation at a constant relaxation time, on HSE06's bands with spin–orbit coupling, as our own script fitted them to its levels and r²SCAN's", "program": "The DFT code and BoltzTraP2 26.3.1", "known_error": "In our only tests with gaps over 1 eV in r²SCAN, on three oxides and TiCoSb, whose gaps reach 2.2 eV, it fell short of all 14 measured coefficients, typically by a third."}, "notes": ["BoltzTraP2 interpolated the bands from 156 k-points that symmetry leaves distinct, and misses further points near the edges by about 2 meV.", "Each mass is that of one parabolic band with as many electrons and the same conductivity or Seebeck coefficient.", "The values without an axis are for grains of all orientations side by side. In so low a symmetry the axes are the conductivity's principal ones, which are found anew at each doping and temperature.", "While one sign of carrier conducts, the coefficient depends on how the relaxation time changes with energy, and not on its length. The second set of values has scattering in proportion to the density of states, which in doped crystals missed measurements by more, nearly always falling short, and sometimes had the wrong sign.", "The highest power factor is sought among the dopings of 10¹⁷ to 10²¹ per cm³ that give the coefficient the carriers' own sign, and leave the Fermi level within 0.5 eV of the gap.", "Doping only moves the Fermi level in the static crystal's bands, which is crude at 10²¹ per cm³. Phonon drag and polarons are left out, and whether the crystal can be so doped or so heated isn't calculated.", "The remaining notes are on the crystal's structure and ground state.", "The gap in r²SCAN is typically 20 to 30% too narrow, by our tests."], "caution": "Some of these results are doubtful; see the notes after them.", "values": {"net_doping_per_cm3": [1e+18, 1e+19, 1e+20, 1e+21], "seebeck_coefficient_microvolt_per_K": {"300 K": [-396, -206, -66, null], "600 K": [-487, -292, -120, null], "900 K": [-541, -344, -162, null]}, "seebeck_coefficient_with_scattering_by_density_of_states_microvolt_per_K": {"300 K": [-345, -162, -40, null], "600 K": [-436, -242, -80, null], "900 K": [-488, -292, -114, null]}, "seebeck_coefficient_by_axis_microvolt_per_K": {"best conducting": {"300 K": [-396, -207, -66, null], "600 K": [-488, -293, -121, null], "900 K": [-543, -346, -164, null]}, "second": {"300 K": [-396, -206, -66, null], "600 K": [-487, -292, -120, null], "900 K": [-542, -345, -162, null]}, "third": {"300 K": [-394, -204, -65, null], "600 K": [-485, -290, -118, null], "900 K": [-538, -341, -158, null]}}, "conductivity_over_relaxation_time_1e18_per_ohm_m_s": {"300 K": [0.059, 0.59, 5.5, null], "600 K": [0.057, 0.57, 5.4, null], "900 K": [0.054, 0.54, 5.2, null]}, "conductivity_over_relaxation_time_by_axis_1e18_per_ohm_m_s": {"best conducting": {"300 K": [0.069, 0.69, 6.5, null], "600 K": [0.067, 0.67, 6.4, null], "900 K": [0.064, 0.64, 6.2, null]}, "second": {"300 K": [0.06, 0.6, 5.6, null], "600 K": [0.058, 0.58, 5.5, null], "900 K": [0.056, 0.55, 5.3, null]}, "third": {"300 K": [0.048, 0.48, 4.4, null], "600 K": [0.046, 0.45, 4.3, null], "900 K": [0.043, 0.43, 4.1, null]}}, "fermi_level_above_the_conduction_band_bottom_eV": {"300 K": [-0.05, 0.02, 0.16, null], "600 K": [-0.16, -0.04, 0.14, null], "900 K": [-0.29, -0.11, 0.12, null]}, "conductivity_mass_in_electron_masses": {"300 K": [0.48, 0.48, 0.51, null], "600 K": [0.5, 0.5, 0.52, null], "900 K": [0.52, 0.52, 0.54, null]}, "seebeck_mass_in_electron_masses": {"300 K": [0.47, 0.47, 0.48, null], "600 K": [0.48, 0.48, 0.49, null], "900 K": [0.48, 0.48, 0.49, null]}, "highest_power_factor_over_relaxation_time_1e10_W_per_m_K2_s": {"300 K": 2.8, "600 K": 7.8, "900 K": 14}, "doping_at_that_power_factor_per_cm3": {"300 K": 3e+19, "600 K": 8e+19, "900 K": 1e+20}, "seebeck_coefficient_at_that_power_factor_microvolt_per_K": {"300 K": -129, "600 K": -134, "900 K": -139}, "gap_of_these_bands_eV": 5.63}, "structure": {"cell": {"a": 10.213, "b": 9.132, "c": 5.583, "beta": 107.47}, "sites": [["Na", "4e", 0, 0.1977, 0.25], ["Sc", "4e", 0, 0.599, 0.25], ["Ge", "8f", 0.2107, 0.0917, 0.7586], ["O", "8f", 0.1104, 0.4185, 0.1379], ["O", "8f", 0.1397, 0.0088, 0.9773], ["O", "8f", 0.1408, 0.2635, 0.6882]], "relaxed_in": "r²SCAN", "starting_structure": "a measured one from the Crystallography Open Database"}, "ground_state": {"method": "r²SCAN", "program": "dft", "energy_above_hull_meV_per_atom": 0, "magnetic_order": "none"}, "notes_on_the_results": {"notes": ["The bands are r²SCAN's, corrected by a fit to HSE06's own levels at 38 k-points. Near the edges the fit misses a point that is left out of it by about 3 meV, on average.", "The bands have a gap of 5.63 eV, against a gap of 4.50 eV in r²SCAN with spin–orbit coupling.", "Within 0.3 eV of their bottom, the conduction bands have minima at Γ (one valley).", "A null Seebeck coefficient at one doping is where the Fermi level would lie over 0.5 eV beyond the gap, which wasn't calculated."]}, "run_times": {"this_property": ["r²SCAN+SOC single point with band energies, 6 runs (20 atoms, 36 k-points): from 15 s (bands at 8 k-points) to 66 s (bands at 51 k-points) on 16 vCPUs (Intel Xeon), summing to 3.4 min.", "Gaussian-process model of a hybrid's correction to the bands, 3 runs: 1 s each on 4 vCPUs (AMD EPYC), summing to 3 s.", "HSE06+SOC single point with band energies, 3 runs (20 atoms, 18 k-points, light settings): from 95 s (bands at 9 k-points) to 3.3 min (bands at 12 k-points) on 16 vCPUs (Intel Xeon), summing to 6.9 min.", "BoltzTraP2, band interpolation and Boltzmann transport (20 atoms, 14 bands, 156 irreducible k-points): 4 s on 4 vCPUs (AMD EPYC).", "BoltzTraP2, band interpolation and search for valleys (20 atoms, 14 bands, 156 irreducible k-points): 2 s on 4 vCPUs (AMD EPYC).", "Together these used 2.7 vCPU-hours."]}}